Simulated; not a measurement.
{"title": "A matched pair for the selective deposition of HfO₂: Hf(NO₃)₄, with no inhibitor, on Mo(110) and on SiO₂", "precursor": "Hf(NO₃)₄ [tetrakis(nitrato)hafnium]", "series": ["Selective deposition: Hf(NO₃)₄ [tetrakis(nitrato)hafnium], with no inhibitor, on two surfaces. The first is each member in turn, and the second is amorphous SiO₂ with 4.1 OH per nm²", "Selective deposition: each precursor, with no inhibitor, on two surfaces. The first is bare Mo(110), and the second is amorphous SiO₂ with 4.1 OH per nm²"], "method": "Plane-wave PAW DFT, on periodic slabs. Learned potentials quenched any glass and proposed the poses and paths, and r²SCAN+rVV10 refined the lowest, so it gives the structures, bond lengths and charges. The other functionals' energies are single points on those structures, with hybrids only where the slab has a gap. A lower pose or path may exist, and only a few sorts of first reaction were searched.", "known_errors": "Such calculations failed our test of whether they predict a measured selectivity. A kinetic rule, which we fixed beforehand, turned their energies into a call of growth on one surface, on the other, or with no selectivity. It was right for 22 of 50 published cases (44%), where always saying “no selectivity” is right for 25. Of the 25 selective cases it got 6 and had 3 backwards, and it called 9 of the other 25 selective. Where all the functionals agreed it was right for 19 of 38. On 24 further cases it got 11, as does that same guess. This tests the slabs, the energies and that rule together, and says nothing of any one energy's accuracy. The simpler comparisons of rates that are given here weren't tested themselves, and neither they nor the methods' agreement should be read as a forecast of whether or where a film grows. Each surface is one small, ideal patch, which is taken to stay as it is. A rate is that of the most reactive site that was found, however scarce, so a face with few such sites can seem as reactive as one with many. Steps, grain boundaries, dirt, later reactions, the precursor's decomposition in the gas and the growth of nuclei are left out, so a ratio of first steps' rates isn't a film's selectivity. This method's transition states missed our check against measurements: r²SCAN+rVV10 put 18 of 19, mostly of small molecules on silicon and metals, lower against the gas than experiments do, and was off by 0.38 eV on average (76% of their mean size, or 3.7 decades in a rate at 250 °C), and rev-vdW-DF2 by 0.30 eV (59%). A second check judged r²SCAN+rVV10's mean errors by pass marks that we fixed beforehand. Its measurements are mostly of small molecules, and its desorptions mostly of weakly bound ones, near 200 K. The 55 free-energy barriers to desorption from metals were 22% off, mostly too high, which passes, but is no better than guessing one value for all (rev-vdW-DF2 was 30% off, mostly too low, and misses). Without Au and Ag r²SCAN+rVV10's error is 32%, which would miss. The 31 on bare oxides and graphite were 18% off, which passes (rev-vdW-DF2 was 29% off, and misses). The 20 prefactors of desorption were 1.5 decades off, mostly too high, which only just passes, but is no better than guessing one value for all. The 16 free-energy barriers to a first reaction on metals were 26% off, mostly too low, which misses (rev-vdW-DF2 was 26% off, mostly too low, and misses). The 14 free-energy barriers to a layer's decomposition on metals were 51% off, mostly too high, which misses, and is no better than guessing one value for all (rev-vdW-DF2 was 50% off, and misses). The worst was four times too high, in a perfect layer that left its fragments no free site, and 3 more layers gave no value. The 10 chances that a precursor reacts at a collision were 4.2 decades off, too high in 8, which misses, and is no better than guessing one value for all (rev-vdW-DF2 was 4.0 decades off, too high in 8, and misses). About half of those references are our estimates from the dose that saturates a face, whereas the calculation is for its best site. The 12 chances that H₂ or CH₄ reacts at a collision with a metal were 1.6 decades off, too high in 12, which passes (rev-vdW-DF2 was 1.0 decades off, too high in 10, and passes). The 43 full layers' densities were 27% off, which misses. On metals the outcome was right for 42 of 43 molecules that react on heating, and 18 of 27 that leave whole, which misses. Another 5 of its slowest cases hadn't ended. No rate was checked for a precursor of Mo, Ru or Hf, on a native oxide, or for any precursor on a layer. The SiO₂ slab isn't in its lowest form. The values here count from the slab as it was prepared, unless they say otherwise.", "definitions": "Energies are electronic ones, in eV, with no zero-point term. A binding energy, a top and a reaction energy count from the surface and the molecule apart, and are negative where they lie lower. A reaction's top is its highest saddle, or what stands in for one, and its products may lie higher still. Its barrier is that top above the whole molecule's bound state, as it's given. No barrier was searched between that state and the gas or a path's start, so the desorption barrier is taken as the binding's size. A reaction's values are those of the site where its path was followed, and its product may lie lower at another. A table of the fastest reaction's rates takes each method's own fastest at each temperature. A star marks what is bound to the surface, and ·H a molecule or ligand that has taken up a hydrogen.", "rates": {"about": "Rates are by transition-state theory, from each named method's energies on r²SCAN+rVV10's structures, with a value for each temperature. The spread is the range of the methods' logarithms. rev-vdW-DF2 and optB88-vdW are close kin, so their agreement shows little. Gases are ideal, with their translation, rigid rotation, symmetry number and spin. Calculated vibrations are r²SCAN+rVV10's harmonic ones, of the whole molecule and of the surface's light atoms that it engages. A small imaginary one counts as real, and any under 50 cm⁻¹ is raised to that. Every site is taken to cover 0.2 nm², to match the calculated one, to ignore its neighbours and to trap each molecule that strikes it while it's empty. Desorption follows from that by detailed balance. “At once” marks a constant over kT/h, about 10¹³ s⁻¹, where this theory fails and no spread is given. A reaction's rate is how fast an unreacted site is converted for good, if that were its only reaction. A product can fall back until its by-product leaves, or until a further step uses it up, which is assumed to take a second. Only the time that a site spends unreacted is counted, so a rate can exceed that step's. The rate includes the wait for a molecule, so it can't exceed the collisions, and methods that all reach that limit may still differ on the barrier. Tunnelling, other conformers and a weakly bound molecule's free gliding are left out, so the spread isn't the whole error. These are single steps on an ideal face, and not rates of growth.", "celsius": [150, 250, 350], "pressures_Pa": {"precursor": 10}}, "surfaces": {"Mo(110)": {"is": "bare Mo(110)", "work_function_eV": {"r²SCAN+rVV10": 4.74}}, "SiO₂": {"is": "amorphous SiO₂ with 4.1 OH per nm²", "note": "This is one patch of 1.5 nm² of one glass, whose sites differ from each other and from other patches'. It has strained small rings, and hollows about 5 Å deep.", "slab's_band_edges_from_the_vacuum_eV": {"r²SCAN+rVV10": {"highest_filled": -8.15, "lowest_empty": -1.93}, "HSE06-D3(BJ)": {"highest_filled": -9.09, "lowest_empty": -1.75}}}}, "precursor_on_the_clean_surfaces": {"Mo(110)": {"cell": "1.12 nm², 64 atoms before the gas, 3×3 k-points and 540 eV", "doubts": ["Some of these results are doubtful; see the notes after them."], "whole_molecule": "No adsorbed state in which it stays whole is given.", "fastest_reaction_by_r²SCAN+rVV10_at_250_C": {"equation": "Hf(NO₃)₄ → HfN₄O₁₂*, with new covalent bonds, in which further bonds part too", "doubts": ["Some of these results are doubtful; see the notes after them."], "sort": "scission of its N–O bond", "bader_charge_of_the_gas's_atoms_at_its_end_e": -3.7, "reaction_energy_eV": {"r²SCAN+rVV10": -10.32, "rev-vdW-DF2": -9.54, "optB88-vdW": -9.9, "spread": "0.78 eV (8%)"}, "vibrations": "calculated", "notes_on_the_results": {"doubts": ["No barrier was found on the path to its product, so its rate is an upper limit.", "Bonds other than its own changed too, and the energies include that."]}}, "log10_rate_of_the_fastest_reaction_per_site_per_second": {"r²SCAN+rVV10": [4.1, 4.0, 4.0], "rev-vdW-DF2": [4.1, 4.0, 4.0], "optB88-vdW": [4.1, 4.0, 4.0], "spread": [0.0, 0.0, 0.0]}, "notes_on_the_results": {"doubts": ["No bound state of the whole molecule was found, as the poses that DFT relaxed reacted.", "The search for poses also met a reacted state (Hf(NO₃)₄ → HfN₃O₇* + O* + NO* + O* + O* + O*) at about -24.5 eV in r²SCAN+rVV10, below the bound molecule and every product on the surface that is given. No path to it is given, so the molecule may be held more firmly than these values and rates suggest."]}}, "SiO₂": {"cell": "1.45 nm², 101 atoms before the gas, 1×1 k-points and 540 eV", "whole_molecule": {"held_by": "1 bond between its Hf and the face's O and 2 hydrogen bonds between its O and the face's H", "shortest_distances_Å": {"its Hf to the face's O": 2.3, "its O to the face's H": 1.88}, "its_most_stretched_bond": "Hf–O, by 8%", "bader_charge_of_the_bound_molecule_e": -0.08, "binding_energy_eV": {"r²SCAN+rVV10": -1.58, "rev-vdW-DF2": -1.32, "optB88-vdW": -1.7, "HSE06-D3(BJ)": -1.44, "ωB97M-V": -1.6, "spread": "0.38 eV (24%)"}, "vibrations": "calculated", "desorption": {"log10_prefactor_per_second_at_250_C": 20.7, "log10_rate_constant_per_second": {"r²SCAN+rVV10": [3.1, 6.4, 8.7], "rev-vdW-DF2": [6.2, 9.0, 10.8], "optB88-vdW": [1.6, 5.3, 7.7], "HSE06-D3(BJ)": [4.7, 7.8, 9.8], "ωB97M-V": [2.8, 6.3, 8.6], "spread": [4.6, 3.7, 3.1]}}}, "fastest_reaction_by_r²SCAN+rVV10_at_250_C": {"equation": "O–H* + Hf(NO₃)₄ → O–Hf(NO₃)₃* + HNO₃", "sort": "exchange of its NO₃ with the face's O–H", "lengths_at_its_top_Å": {"O–H, parting": 0.97, "H–O, forming": 2.13, "Hf–O, forming": 2.3}, "barrier_eV": {"r²SCAN+rVV10": 1.09, "rev-vdW-DF2": 1.07, "optB88-vdW": 1.18, "HSE06-D3(BJ)": 1.09, "ωB97M-V": 1.05, "spread": "0.13 eV (12%)"}, "top_eV": {"r²SCAN+rVV10": -0.49, "rev-vdW-DF2": -0.25, "optB88-vdW": -0.52, "HSE06-D3(BJ)": -0.35, "ωB97M-V": -0.55, "spread": "0.30 eV (61%)"}, "reaction_energy_with_the_by_product_in_the_gas_eV": {"r²SCAN+rVV10": -0.33, "rev-vdW-DF2": -0.19, "optB88-vdW": -0.35, "HSE06-D3(BJ)": -0.32, "ωB97M-V": -0.33, "spread": "0.16 eV (48%)"}, "the_same_with_the_product_settled_to_a_lower_form_which_the_rates_do_not_use_eV": {"r²SCAN+rVV10": -0.5, "rev-vdW-DF2": -0.39, "optB88-vdW": -0.57, "HSE06-D3(BJ)": -0.51, "ωB97M-V": -0.5, "spread": "0.18 eV (36%)"}, "desorption_barrier_of_the_by_product_eV": {"r²SCAN+rVV10": 0.69, "rev-vdW-DF2": 0.54, "optB88-vdW": 0.64, "HSE06-D3(BJ)": 0.54, "ωB97M-V": 0.65, "spread": "0.15 eV (22%)"}, "vibrations": "calculated", "log10_prefactor_per_second_at_250_C": 14.6}, "log10_rate_of_the_fastest_reaction_per_site_per_second": {"r²SCAN+rVV10": [1.3, 1.4, 0.9], "rev-vdW-DF2": [-0.6, -0.9, -1.2], "optB88-vdW": [0.1, 1.6, 1.0], "HSE06-D3(BJ)": [0.6, 0.1, -0.3], "ωB97M-V": [1.8, 2.0, 1.3], "spread": [2.4, 2.9, 2.5]}}}, "comparison": {"about": "These are calculated steps on ideal slabs, and no forecast of whether or where a film grows, even where the methods agree. A rule that we built on such steps called 22 of 50 published cases of selective deposition rightly (44%), where always saying “no selectivity” gets 25. What follows comes from the same states as the rates above. The precursor's uptake is how often an empty site gains it for at least a second. Where the bound molecule stays that long, every collision is assumed to count, less any that a calculated saddle before that state turns back. Otherwise it's the collisions times the chance of its likeliest reaction that leaves its central atom there. It has a range where a product can fall back or carry that atom off, or where the whole molecule, if it ignored its neighbours, would fill most sites but leaves within a second, as the further step that uses that state up takes a second or no time. Where r²SCAN+rVV10 has a by-product leave within that second, its calculated exit is the further step, and gives no range.", "log10_of_the_precursor's_uptake_on_Mo(110)_over_that_on_SiO₂": {"r²SCAN+rVV10": ["0.0 to 1.8", 2.6, 3.2], "rev-vdW-DF2": [4.7, 5.0, 5.2], "optB88-vdW": ["0.0 to 1.5", 2.4, 3.0], "spread": [4.7, 2.6, 2.2]}, "at_250_C": "By r²SCAN+rVV10, on Mo(110) the precursor is taken up by reacting (Hf(NO₃)₄ → HfN₄O₁₂*, with new covalent bonds, in which further bonds part too), at about 10^4 s⁻¹. On Mo(110) DFT didn't search for a barrier on the way to that path's start, so the rate may be too high. On SiO₂ the precursor is taken up by reacting (O–H* + Hf(NO₃)₄ → O–Hf(NO₃)₃* + HNO₃), at about 10^1 s⁻¹. Its calculated uptake is at least tenfold faster on Mo(110) by all 3 methods. It's over 1 s⁻¹ on both by r²SCAN+rVV10 and optB88-vdW."}, "run_times": {"about": "Measured hours of all the calculations that this pair draws on, most of which other records share. A card is a GPU.", "programs": ["dft", "dft", "PET-MAD-S 1.6.0", "simple-dftd3 1.7"], "r²SCAN+rVV10": {"core_hours": 254.49, "card_hours": 0.17}, "rev-vdW-DF2": {"core_hours": 7.11}, "optB88-vdW": {"core_hours": 5.24}, "HSE06-D3(BJ)": {"core_hours": 1.03, "card_hours": 0.04}, "ωB97M-V": {"core_hours": 9.36, "card_hours": 0.1}, "searches, and other runs": {"core_hours": 91.49, "card_hours": 0.08}}}